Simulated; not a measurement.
{"formula": "CuAl5S8", "space_group": "F-43m", "property": "refractive index and optical absorption", "method": {"name": "r²SCAN by independent particles, moved to HSE06's gap, without excitons, local fields, phonons or spin–orbit coupling", "program": "dft", "known_error": "In our tests on 54 crystals with direct gaps over 1.2 eV, it missed the refractive index measured below the gap by 3% on average, while Abbe numbers were about a quarter too high, and absorption near the edge was often only half the measured."}, "notes": ["The onsets share the error of HSE06's gap. In our tests on 80 compounds of Cu or Ag, HSE06 missed the measured gap by 0.35 eV on average, and was usually too narrow.", "The remaining notes are on the crystal's structure and ground state.", "r²SCAN puts Cu's and Ag's filled d levels too high, so such a compound's gap is typically 0.6 to 1.1 eV too narrow, and can close."], "caution": "Some of these results are doubtful; see the notes after them.", "values": {"refractive_index_at_long_wavelengths": 2.43, "electronic_permittivity": 5.93, "refractive_index_at_589_nm": 2.55, "abbe_number": null, "onset_of_direct_absorption_at_1_per_μm_eV": 2.57, "onset_above_band_gap_eV": 0.08, "onset_of_direct_absorption_at_10_per_μm_eV": 4.7, "direct_absorption_at_589_nm_per_μm": 0, "efficiency_of_an_ideal_solar_cell_0.5_μm_thick_by_direct_absorption_percent": 10.5}, "structure": {"cell": {"a": 9.956}, "sites": [["Cu", "4a", 0, 0, 0], ["Al", "4c", 0.25, 0.25, 0.25], ["Al", "16e", 0.6317, 0.6317, 0.6317], ["S", "16e", 0.3832, 0.3832, 0.3832], ["S", "16e", 0.8683, 0.8683, 0.8683]], "relaxed_in": "r²SCAN", "starting_structure": "a calculated one from the Materials Project"}, "ground_state": {"method": "r²SCAN", "program": "dft", "energy_above_hull_meV_per_atom": 0, "magnetic_order": "none"}, "notes_on_the_results": {"notes": ["Every transition is moved up by 0.67 eV, which makes the least direct gap 2.51 eV, as in HSE06. That is also its band gap, to within 0.02 eV.", "The transition across r²SCAN's least direct gap, at Γ, is weak: its Kane energy 2|p|²/m is 0.16 eV, as a mean over polarisations. Several states lie at each end, and the Kane energy is summed over those at one end. The first transition at that point whose mean Kane energy is 1 eV or more lies 1.85 eV higher.", "Up to 10 eV, the mean ε₂, smoothed, has peaks of 11 at 6.6 eV and 13 at 7.5 eV.", "The index rises by 0.1411 from 656 to 486 nm, for an Abbe number of 11.0, which doesn't count, since the crystal absorbs at or near those wavelengths.", "Sunlight (AM1.5G) offers 6.4 mA/cm² above the band gap of 2.49 eV, of which a film 500 nm thick on a mirror, with no reflection at its front, absorbs 5.2. With only the radiative loss of a perfect absorber with that gap, a film's efficiency would be 10.5%."]}, "run_times": {"this_property": ["HSE06 single point with band energies (14 atoms, 4×4×4 k-mesh, bands at 1 k-point): 21 s on 16 vCPUs (AMD EPYC).", "r²SCAN single point with independent-particle optics, 2 runs (14 atoms, 4×4×4 k-mesh): 6 s (1 k-point for the optics, 22 empty bands) and 28 s (50 empty bands) on 4 vCPUs (AMD EPYC).", "Together these used 7.9 vCPU-minutes."]}}